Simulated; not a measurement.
{"formula": "Li6AgU2N6", "space_group": "P-31c", "property": "Bader charges", "method": {"name": "r²SCAN, with Bader's analysis of the density", "program": "our DFT code", "known_error": "In our tests on over 100 crystals, our DFT code's and VASP's mean charges of an element differed by 0.01 e in the median, and by about 0.3 e at most, in perchlorates, where our DFT code's match a calculation with all the electrons."}, "notes": ["Sites are numbered by element in the order of the structure's list, and are given only where an element's atoms differ by 0.05 e or more.", "A Bader charge is not an oxidation state: in a salt it's usually smaller, and in an alloy it also counts how the atoms share the space.", "Our own script averages the atoms' charges, and gives any maximum of the density on a bond between two like atoms of a non-metal or metalloid to those atoms.", "The remaining notes are on the crystal's structure and ground state.", "A partly filled 5f shell has several states in r²SCAN, and a calculation can end in one that is up to 0.1 eV per atom above the lowest, with another gap and another ranking of the magnetic orders. An order of the 5f electrons can distort a crystal far more here than it really does: in our tests it strained a cubic one by 3.5%. In our tests against measurement, r²SCAN bound U₂N₃ too strongly, by 0.12 to 0.15 eV per atom, though it had UN's formation energy right.", "The ground state's moments on uranium are the spins alone, without the orbital moments that spin–orbit coupling brings. The real moments on uranium, and their order, may be quite different, or they may vanish.", "r²SCAN can choose the wrong magnetic order, or give one to a crystal that really has none."], "values": {"mean_charges_e": {"Li": 0.86, "Ag": 0.37, "U": 2.39, "N": -1.72}, "charges_of_unlike_sites_e": {"U1": 2.44, "U2": 2.34}, "mean_basin_volumes_Å3": {"Li": 3.2, "Ag": 18.3, "U": 15.5, "N": 16.5}}, "structure": {"cell": {"a": 5.962, "c": 10.883}, "sites": [["Li", "12i", 0.0043, 0.3256, 0.0569], ["Ag", "2a", 0, 0, 0.25], ["U", "2c", "1/3", "2/3", 0.25], ["U", "2d", "2/3", "1/3", 0.25], ["N", "12i", 0.0069, 0.3777, 0.3647]], "relaxed_in": "r²SCAN", "starting_structure": "a calculated one, made by putting other elements into a structure from the Materials Project or the Crystallography Open Database and relaxing it with the learned potential PET-OMat"}, "ground_state": {"method": "r²SCAN", "program": "our DFT code", "energy_above_hull_meV_per_atom": null, "magnetic_order": "antiferromagnetic"}, "notes_on_the_results": {"notes": ["The remaining notes are on the crystal's structure and ground state.", "The crystal's structure is within 0.1 Å of space group P-31m.", "The crystal's relaxation began in space group P-31m with 15 atoms in the primitive cell, and didn't keep that symmetry.", "r²SCAN puts the filled 5f levels of uranium too high and the empty ones too low, so the real gap may be much wider than r²SCAN's. Spin–orbit coupling, which is left out, splits the 5f bands of uranium, and may change the band gap markedly.", "The f electrons can settle in several states here, and a plain start needn't reach the lowest. So after a first relaxation and search of the magnetic orders, our DFT code searched for it, on coarse settings and with no symmetry imposed. The r²SCAN structure and order were then found again, starting from that search's orbitals. A lower state may still exist, as in a larger cell. The crystal isn't compared with competing phases, since their orbitals weren't searched in that way. The ground state wasn't run with spin–orbit coupling, since such a run can't be started from chosen orbitals here."]}, "run_times": {"this_property": ["Our DFT code, r²SCAN single point with Bader charges (60 atoms, 96 k-points, spin-polarised): 8.3 min on 16 vCPUs (Intel Xeon)."]}}